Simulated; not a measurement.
{"formula": "KCdVCl6", "space_group": "Cc", "property": "band gap", "method": {"name": "HSE06, without phonons or spin–orbit coupling", "program": "dft", "known_error": "In our tests on 44 magnetic insulators of 3d metals, HSE06 missed the measured gap, mostly an edge of absorption, by 0.7 eV on average, and was usually too wide."}, "notes": ["Whether the gap is direct is judged in the zone of the magnetic cell, which is twice as large as the crystal's primitive cell and folds its bands.", "Excitations within a partly filled d shell can absorb light far below this gap.", "The remaining notes are on the crystal's structure and ground state.", "r²SCAN+U+rVV10 can choose the wrong magnetic order, or give one to a crystal that really has none.", "With a U, an order of the d orbitals can distort a crystal far more than it really does."], "values": {"band_gap_eV": 3.05, "gap_type": "direct", "least_direct_gap_eV": 3.05, "sizes_of_the_largest_moments_within_atomic_spheres_μB": {"V": 1.75}}, "structure": {"cell": {"a": 6.564, "b": 11.344, "c": 13.128, "beta": 90.16}, "sites": [["K", "4a", 0, 0.0021, 0], ["Cd", "4a", 0.0001, 0.3328, 0.25], ["V", "4a", 0.0009, 0.3338, 0.75], ["Cl", "4a", 0.1278, 0.4859, 0.642], ["Cl", "4a", 0.1641, 0.1891, 0.6441], ["Cl", "4a", 0.2074, 0.1829, 0.1406], ["Cl", "4a", 0.2937, 0.3223, 0.8576], ["Cl", "4a", 0.3298, 0.3041, 0.3595], ["Cl", "4a", 0.3675, 0.0117, 0.3563]], "relaxed_in": "r²SCAN+U+rVV10 (U = 1 eV on V)", "starting_structure": "a calculated one from the Alexandria database"}, "ground_state": {"method": "r²SCAN+U+rVV10", "program": "dft", "energy_above_hull_meV_per_atom": 21, "band_gap_eV": 1.61, "magnetic_order": "antiferromagnetic"}, "notes_on_the_results": {"notes": ["The remaining notes are on the crystal's structure and ground state.", "The crystal's relaxation began in space group P-31c with 18 atoms in the primitive cell, and didn't keep that symmetry."]}, "run_times": {"this_property": ["HSE06 single point with band energies (36 atoms, 6 k-points, bands at 7 k-points, spin-polarised): 7.7 min on 32 vCPUs (Intel Xeon)."]}}